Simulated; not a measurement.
{"formula": "Fr2NaTlI6", "space_group": "Fm-3m", "property": "spin–orbit splittings at the band edges", "method": {"name": "r²SCAN with spin–orbit coupling", "program": "dft", "known_error": "In our tests on 11 semiconductors with no atom heavier than tellurium, r²SCAN's split-off energies were typically 5% under the measured ones (in Carrier and Wei, arXiv:cond-mat/0403409), while its gaps are usually too narrow, and its spin splittings have had only one test against measurement (Sakano et al., arXiv:1205.3005)."}, "notes": ["The bands, and so the gap, were made self-consistent with spin–orbit coupling, with no atom moved.", "The crystal has an inversion, which with time reversal keeps every level twofold, so no band's spins are split.", "The remaining notes are on the crystal's structure and ground state.", "Nearly all the compounds of Fr from which the hull is built are copies of like elements' compounds, so a missing competing phase is likelier than usual.", "The ground state's two gaps alone don't show whether spin–orbit coupling has inverted the bands."], "caution": "Some of these results are doubtful; see the notes after them.", "structure": {"cell": {"a": 12.094}, "sites": [["Fr", "8c", 0.25, 0.25, 0.25], ["Na", "4a", 0, 0, 0], ["Tl", "4b", 0.5, 0.5, 0.5], ["I", "24e", 0.2542, 0, 0]], "relaxed_in": "r²SCAN+rVV10", "starting_structure": "a guess, made by putting other elements into another crystal's structure, with its cell estimated from like compounds, by learned potentials and a fit to DFT's volumes"}, "values": {"r²SCAN_gap_without_the_coupling_eV": 0.19, "r²SCAN_gap_with_the_coupling_eV": 0.1, "valence_top_at": "Γ", "conduction_bottom_at": "Γ", "valence_spin_splitting_meV": 0, "valence_spin_splitting_coefficient_α_eV_Å": 0, "conduction_spin_splitting_meV": 0, "conduction_spin_splitting_coefficient_α_eV_Å": 0}, "ground_state": {"method": "r²SCAN+rVV10", "program": "dft", "energy_above_hull_meV_per_atom": 43, "magnetic_order": "none"}, "notes_on_the_results": {"notes": ["In so narrow a gap the coupling may have inverted the bands, which this calculation doesn't check.", "Without the coupling, the valence edge at Γ is a threefold level. With it, the second pair of levels there lies under 1 meV lower than the first, and the third 248 meV lower. The closest fit to one threefold level has a split-off energy of 248 meV. That doesn't count as a value, since without the coupling another level lies 357 meV lower, and the coupling here may be strong enough to mingle the two.", "Without the coupling, the conduction edge isn't a threefold level that lies clear of the other bands, so it gets no split-off energy.", "The remaining notes are on the crystal's structure and ground state.", "In r²SCAN+rVV10, a gap as narrow as this crystal's is often half the real one, or less."]}, "run_times": {"this_property": ["r²SCAN single point, 2 runs (10 atoms): 13 s (3×3×3 k-mesh) and 23 s (5×5×5 k-mesh) on 4 vCPUs (Intel Xeon).", "r²SCAN single point with band energies, 2 runs (10 atoms, 4×4×4 k-mesh): 21 s (bands at 2 k-points) and 41 s (bands at 32 k-points) on 4 vCPUs (Intel Xeon).", "r²SCAN+SOC single point with band energies (10 atoms, 4×4×4 k-mesh, with a search for the band edges over many further k-points): 2.0 min on 16 vCPUs (Intel Xeon).", "Together these used 39 vCPU-minutes."]}}